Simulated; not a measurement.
{"formula": "C15H18O2", "space_group": "P-1", "property": "band gap", "method": {"name": "HSE06, without phonons or spin–orbit coupling, but for the values that name the coupling", "program": "dft", "known_error": ""}, "notes": ["Coordinates of k are in the reciprocal axes of the conventional cell."], "caution": "The crystal's structure or ground state is in some doubt; see the notes after the results.", "values": {"band_gap_eV": 3.52, "gap_type": "direct", "valence_top_at": "zone-boundary point k = (0.5, −0.5, 0)", "conduction_bottom_at": "zone-boundary point k = (0.5, −0.5, 0)", "least_direct_gap_eV": 3.52, "band_gap_with_spin_orbit_eV": 3.52}, "structure": {"cell": {"a": 5.425, "b": 11.327, "c": 11.327, "alpha": 113.61, "beta": 99.44, "gamma": 88.62}, "sites": [["C", "2i", 0.0177, 0.1902, 0.1231], ["C", "2i", 0.0481, 0.8576, 0.686], ["C", "2i", 0.091, 0.2134, 0.9277], ["C", "2i", 0.0941, 0.6727, 0.4716], ["C", "2i", 0.0981, 0.2113, 0.2617], ["C", "2i", 0.0946, 0.3462, 0.6517], ["C", "2i", 0.1297, 0.8094, 0.5702], ["C", "2i", 0.1706, 0.2298, 0.0561], ["C", "2i", 0.1252, 0.4873, 0.7468], ["C", "2i", 0.1438, 0.8439, 0.1381], ["C", "2i", 0.2171, 0.868, 0.9445], ["C", "2i", 0.2829, 0.8958, 0.539], ["C", "2i", 0.298, 0.2876, 0.3379], ["C", "2i", 0.2962, 0.8854, 0.0738], ["C", "2i", 0.3046, 0.5095, 0.8725], ["H", "2i", -0.0582, 0.5227, 0.7698], ["H", "2i", 0.0353, 0.6118, 0.5172], ["H", "2i", 0.0302, 0.288, 0.6989], ["H", "2i", 0.1014, 0.9574, 0.7499], ["H", "2i", 0.2146, 0.2436, 0.8779], ["H", "2i", 0.1889, 0.545, 0.6985], ["H", "2i", 0.2737, 0.6397, 0.4411], ["H", "2i", 0.2056, 0.8568, 0.2387], ["H", "2i", 0.2759, 0.3103, 0.6257], ["H", "2i", 0.3554, 0.273, 0.104], ["H", "2i", 0.2351, 0.4593, 0.926], ["H", "2i", 0.3418, 0.8983, 0.8952], ["H", "2i", 0.3548, 0.2967, 0.4373], ["H", "2i", 0.4118, 0.3399, 0.3031], ["H", "2i", 0.3283, 0.6117, 0.9376], ["H", "2i", 0.4091, 0.0672, 0.5876], ["H", "2i", 0.479, 0.9302, 0.1243], ["H", "2i", 0.5111, 0.5265, 0.1476], ["O", "2i", 0.2904, 0.0197, 0.6154], ["O", "2i", 0.3988, 0.8523, 0.4462]], "relaxed_in": "r²SCAN+rVV10", "starting_structure": "a measured one from the Crystallography Open Database"}, "ground_state": {"method": "r²SCAN+rVV10", "program": "dft", "energy_above_hull_meV_per_atom": 145, "band_gap_eV": 2.76, "magnetic_order": "none"}, "notes_on_the_results": {"notes": ["Spin–orbit coupling doesn't change the gap in r²SCAN on this structure, and so is taken not to change HSE06's.", "The remaining notes are on the crystal's structure and ground state.", "The crystal's relaxation moved far from the starting structure.", "Its volume ends 8% smaller than in the measured structure from which it began. The calculation leaves out thermal and zero-point expansion."]}, "run_times": {"this_property": ["HSE06 single point with band energies (70 atoms, 20 k-points, bands at 6 k-points): 34 s on 32 vCPUs (Intel Xeon).", "r²SCAN single point, 2 runs (70 atoms): 6 s (16 k-points) and 20 s (72 k-points) on 16 vCPUs (AMD EPYC).", "r²SCAN single point with band energies, 2 runs (70 atoms, 16 k-points): 9 s (bands at 24 k-points) and 23 s (bands at 82 k-points) on 16 vCPUs.", "r²SCAN+SOC single point with band energies (70 atoms, 16 k-points, with a search for the band edges over many further k-points): 18 s on 16 vCPUs (AMD EPYC).", "Together these used 38 vCPU-minutes.", "Of these, the runs added for a study of the band edges with spin–orbit coupling (methods run: r²SCAN, r²SCAN+SOC) used 20 vCPU-minutes.", "A calculation may also rest on runs that weren't added for it."]}}